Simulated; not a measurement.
{"formula": "CsNaSiF6", "space_group": "P312", "property": "band gap", "method": {"name": "HSE06, without phonons or spin–orbit coupling, but for the values that name the coupling", "program": "dft"}, "structure": {"cell": {"a": 5.515, "c": 6.138}, "sites": [["Cs", "1a", 0, 0, 0], ["Na", "1d", "1/3", "2/3", 0.5], ["Si", "1f", "2/3", "1/3", 0.5], ["F", "6l", 0.4194, 0.0772, 0.6595]], "relaxed_in": "r²SCAN", "starting_structure": "a calculated one from the Alexandria database"}, "values": {"band_gap_eV": 8.73, "gap_type": "direct", "valence_top_at": "Γ", "conduction_bottom_at": "Γ", "least_direct_gap_eV": 8.73, "band_gap_with_spin_orbit_eV": 8.72}, "ground_state": {"method": "r²SCAN", "program": "dft", "energy_above_hull_meV_per_atom": 29, "band_gap_eV": 7.49, "magnetic_order": "none"}, "notes_on_the_results": {"notes": ["The gap with spin–orbit coupling is HSE06's, less the 0.01 eV that the coupling takes from the gap in r²SCAN on this structure."], "on_the_method": {"known_error": "In our tests on 19 halides to which it gave over 6 eV, HSE06 was 2 eV narrower than the measured gap on average."}}, "run_times": {"this_property": ["HSE06 single point with band energies (9 atoms, 48 k-points, bands at 3 k-points): 13 s on 16 vCPUs (Intel Xeon).", "r²SCAN+SOC single point with band energies (9 atoms, 4×4×4 k-mesh, with a search for the band edges over many further k-points): 10 s on 16 vCPUs (Intel Xeon).", "Together these used 6.1 vCPU-minutes.", "Of these, the runs added for a study of the band edges with spin–orbit coupling (methods run: r²SCAN+SOC) used 2.7 vCPU-minutes.", "A calculation may also rest on runs that weren't added for it."]}}